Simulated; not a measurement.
{"fragment": "OBO", "formula": "BO2", "face": "Mo(321)", "about": "Part of a survey of atoms and small clusters of C, B, Si and P, some with N or O, which a precursor or co-reactant might leave in the thermal atomic layer deposition of Mo on itself. The slab was cut from the crystal at rev-vdW-DF2's lattice (a = 3.149 Å), and is 8.2 Å thick, with its lowest 45% of atoms held. It has narrow (110) terraces, between close-packed steps. In rev-vdW-DF2's tests of this slab with Cl, CO and an adatom, a finer k-mesh than the energies' moved an energy of adsorption by up to 0.02 eV (0.9%), a wider cell (where the site was the same) by 0.010 eV (0.5%), and more held layers by 0.007 eV (0.4%), where the percentages are of those energies' mean size.", "method": "Plane-wave PAW DFT. rev-vdW-DF2 made the structures and vibrations, from starts that learned potentials proposed, and r²SCAN+rVV10, optB88-vdW and RPBE are single points on those structures. optB88-vdW is close kin to rev-vdW-DF2, so their agreement shows little, and RPBE has no dispersion, so it binds large fragments too weakly. A star marks what is adsorbed. Each fragment is alone in its cell on a clean face, where a film that grows is crowded and rough. Energies are electronic, with no zero-point energy unless they say so. The slab is Mo66, with its lowest 30 atoms held, in a cell of 1.11 nm² by 22.5 Å, with a dipole correction. Its k-mesh is 2×2 shifted for structures and 3×3 for energies, which are extrapolated from a Gaussian smearing of 0.2 eV. Each energy had a search for lower electronic states. rev-vdW-DF2's also tested for a magnet, and the other methods have spin only where it found one. Free molecules and solids were relaxed in rev-vdW-DF2 too, in cells and meshes of their own, and each method has one cutoff for them and the slab. Atoms count as bonded within 1.22 times the sum of their covalent radii plus 0.1 Å, and hollows of different stacking aren't told apart. Wavenumbers are with the slab held still, so by the reduced mass the stretch of a bond to one of its atoms is too low, by up to about half where that atom is much the lighter.", "search": "The learned potential PET-MAD relaxed 112 starts, which were made by docking it at random sites. It then tried 64 changes to the lowest. Another learned potential relaxed 144 more starts. DFT relaxed 3 of the proposed structures.", "known_errors": ["Against 9 binding energies of H, O and small molecules on Ru, Rh and Ir, derived from measurements, the mean absolute error was 0.33 eV (29% of the mean size) in rev-vdW-DF2, 0.49 (43%) in r²SCAN+rVV10, 0.33 (29%) in optB88-vdW and 0.29 (25%) in RPBE. In rev-vdW-DF2, all of them were too strong. RPBE's error is mostly that of NH₃ and two alkanes, which it binds too weakly or not at all. In rev-vdW-DF2, 7 differences between them of over 0.2 eV (0.61 on average) were 25% off, and 100% had the right sign. So rev-vdW-DF2 missed our pass mark (0.2 eV and 25%, with differences under 50% off and 85% right in sign). Trends between faces are barely tested. No measured case had a halogen, a precursor or a large ligand, or was on Mo or a compound.", "No measured case had B, Si, P, a bare cluster or a C–C scission, and the error in an energy of formation grows with each atom.", "A random 75 early fragments were searched again, about three times as hard and from another seed. In rev-vdW-DF2 that found a state over 0.1 eV lower (3% of a mean formation energy) in 6 of them, by at most 0.8 eV. The larger ones among them had had about 50 to 65 starts on PET-MAD, where later ones have 112."], "formation_energy_eV": {"reaction": "2 H2O(g) + BH3(g) → OBO* + 3.5 H2(g)", "rev-vdW-DF2": -4.89, "r²SCAN+rVV10": -5.06, "optB88-vdW": -4.92, "RPBE": -3.9, "range": "1.16 eV, 25% of their mean size (0.17 eV without RPBE)", "signs": "agree"}, "in_rev-vdW-DF2": {"bonded": "O to 2 Mo (×2); B to 5 Mo", "bonds_to_the_slab_Å": {"O1–Mo(s)": [2.19, 2.2], "B2–Mo(s)": [2.26, 2.59, 2.61, 2.75, 2.81], "O3–Mo(s)": [2.16, 2.17]}, "own_bonds_Å": {"O1–B2": 1.39, "B2–O3": 1.4}, "bader_charge_e": -1.39, "bader_charges_e": {"O1": -1.39, "B2": 1.39, "O3": -1.38}, "work_function_eV": {"clean": 4.45, "with_it": 4.67}, "d_band_centre_of_the_bonded_atoms_when_clean_eV": -0.19, "largest_move_of_a_slab_atom_Å": 0.19, "wavenumbers_cm-1": "180 202 244 319 355 368 590 854 1172", "poses_and_their_eV_above_it_on_the_structures_mesh": [["O to 2 Mo (×2); B to 5 Mo", 0.0], ["O to 3 Mo; B to 4 Mo; O to 1 Mo", 0.39], ["O to 2 Mo (×2); B to 5 Mo", 0.44]], "structure_Å": "O1 0.00 0.00 0.91; B2 -0.89 -1.01 0.56; O3 -1.65 -1.85 1.38; Mo(s) -0.45 1.51 -0.61; Mo(s) 1.49 -0.39 -0.66; Mo(s) -1.47 -0.88 -1.62; Mo(s) -3.36 -1.61 0.08; Mo(s) -1.36 -3.52 0.03"}, "run_times": ["a search for a fragment's poses with the learned potential PET-MAD (69 atoms): 254 s on 16 vCPUs (Intel Xeon).", "relaxations with a learned potential, and not DFT (69 atoms): 18 s on one shared H100.", "rev-vdW-DF2 relaxation of a slab, 4 runs (66 to 69 atoms): 29 to 158 s each on 16 vCPUs (AMD EPYC, Intel Xeon).", "rev-vdW-DF2 single point on a slab, with a search for lower electronic states, 3 runs (66 to 69 atoms): 15 to 338 s each on 16 vCPUs (AMD EPYC).", "r²SCAN+rVV10 single point on a slab, with a search for lower electronic states, 2 runs (66 to 69 atoms): 109 to 132 s each on 16 vCPUs (AMD EPYC).", "optB88-vdW single point on a slab, with a search for lower electronic states, 2 runs (66 to 69 atoms): 31 to 171 s each on 16 vCPUs (AMD EPYC, Intel Xeon).", "RPBE single point on a slab, with a search for lower electronic states, 2 runs (66 to 69 atoms): 29 to 77 s each on 16 vCPUs (AMD EPYC, Intel Xeon).", "rev-vdW-DF2 force constants of an adsorbate by finite differences in the DFT code (69 atoms): 445 s on 16 vCPUs (Intel Xeon)."]}